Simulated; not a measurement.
{"material": "amorphous SiO₂/largely crystalline HfO₂ with an oxide layer of W, at 3.6×10¹⁴ cations/cm²", "family": "thinner and thicker dipole layers between amorphous silica and largely crystalline hafnia", "design": {"dopant": "W", "codopant": null, "share": 50, "cations": 4}, "added_cations_1e14_per_cm2": {"W": 3.63}, "method": "Learned potentials made this structure. NEP89 quenched the two films, and PET-MAD relaxed them, and then, with every mass set to 25 u, melted the middle of the stack at 5000 K, held it at 3200 K for 4.5 ps, cooled it to 1400 K in 9 ps and then to 100 K, and relaxed it. r²SCAN at 500 eV (PAW, Γ point, dipole correction) then relaxed it for up to 12 steps, towards 0.12 eV/Å. Atoms tagged 0 stayed where the potentials put them, and those tagged 2 moved as one body. The undoped stacks' and crystalline oxides' values were calculated beforehand in the DFT code, with the same PAW files. A threshold shift is the vacuum step of a blank, which is the same stack with a layer of HfO₂, less this stack's. The blank's layer has as many cations as this one. What HSE06 adds to the blank is taken from a blank with eight. No cell was tested for whether bonds still join the silica to the hafnia.", "check_against_measurements": "At this dose the method failed its check. With La, Al and Y, mean shifts from the blank were 0.165 V off, where predicting no shift gives 0.166, though the three came out in the measured order. From the stack with no layer, which wasn't the check's zero, they were 0.05 V off. The measured values were interpolated or scaled from other doses, and the other elements and quantities are unchecked at this one. No measured shift was compared for W.", "limits": "There is no silicon channel, gate metal or fixed charge, and the layer was put at the interface by hand. The potentials have no explicit long-range electrostatics. PET-MAD's energies favour large dipoles more than r²SCAN's do, so it probably exaggerates differences between layers. The slab's free faces can set its gap. The melt's height is fixed by an assumed volume for each oxide, which the added thickness mostly repeats.", "note": "This is one small glass. Its step scatters from glass to glass by 0.6 to 1.2 V, depending on the layer, so only the mean of many is a prediction. A state's shares are as the DFT code divides it among the atoms, and another division would give other shares.", "zero_of_the_shifts": "The blank only adds HfO₂ to HfO₂, which should shift nothing, yet its vacuum step lies 0.21 ± 0.05 V from that of the stack with no layer, for an unknown cause. So the zero of these shifts is unsure by about that much, and those from the blank were mostly more negative than the measured ones. This layer's mean shift is negative from the blank and positive from the stack with no layer, so the calculation doesn't show which way it moves a threshold.", "threshold_shift_of_all_cells_V": {"mean": -0.189, "standard_error": 0.075, "cells": 126, "mean_from_the_stack_with_no_layer": 0.023}, "r2SCAN": {"vacuum_step_hafnia_less_silica_eV": -1.731, "slab_gap_eV": 2.529, "highest_filled_state_shares": {"O": 0.94, "Si": 0.0, "Hf": 0.05, "W": 0.01}, "lowest_empty_state_shares": {"O": 0.39, "Si": 0.02, "Hf": 0.01, "W": 0.59}, "threshold_shift_V": 0.357, "largest_force_left_eV_per_angstrom": 0.168, "dopants": {"W": {"effective_coordination_number": 4.43, "oxygen_bond_angstrom": 1.837, "share_of_its_oxygens_on_Si": 0.24, "share_of_its_oxygens_on_Hf": 0.59}}, "Si_O_Si_bridges": 44, "oxygens_on_one_Si": 8, "O_O_bonds": 0}, "structure_from_the_learned_potentials": {"cell_angstrom": [10.5, 10.5, 29.0], "elements": "O O O O Si O Si O O O O O Si O O Si Si Si O Si Si O O O Si O Si O O Si O O O Si O O O O O Si Si O O Si O O O O O Si Si O O O O O O Si Si O Si O O O Si Si O O Si O O Si O Hf Hf O O O O O O O O O O O O Hf O O Hf Hf O O O Hf Hf O O Hf O Hf Hf O Hf Hf Hf Hf O O Hf O Hf O O O O O O O O O O Hf O O O O Hf Hf Hf Hf O O O O Hf O Hf O O Hf O O O O W O O W O O W O O O O O O W", "tags": "0100111100100001010001101111000100100000111011001000101111110001101011012121122222111221122212221112111211211122221211112111212221121222222121111111111111111111", "positions_angstrom": [[7.958, 3.794, 7.826], [6.412, 8.465, 10.04], [5.118, 6.359, 5.526], [9.864, 5.05, 6.275], [2.982, 9.436, 9.858], [1.01, 3.301, 10.194], [0.597, 3.321, 11.786], [6.01, 10.048, 12.046], [9.252, 0.925, 7.977], [0.346, 1.408, 5.844], [4.387, 6.054, 10.254], [6.62, 9.999, 7.84], [1.799, 3.466, 8.788], [5.679, 4.941, 7.614], [5.818, 0.955, 5.667], [9.72, 8.195, 12.131], [1.825, 1.175, 6.522], [6.538, 8.566, 11.642], [1.164, 7.209, 6.732], [4.845, 2.131, 6.217], [5.746, 4.946, 5.982], [6.022, 3.878, 9.832], [4.468, 4.016, 11.695], [1.703, 10.051, 6.527], [0.689, 0.231, 11.463], [4.863, 5.514, 17.724], [8.726, 5.513, 11.886], [9.645, 4.163, 11.806], [5.318, 7.782, 7.855], [0.31, 5.913, 7.306], [3.46, 8.271, 6.181], [0.53, 1.703, 12.164], [8.858, 8.914, 9.006], [5.643, 9.071, 8.789], [3.442, 8.314, 10.904], [2.117, 8.838, 8.606], [7.311, 4.863, 5.517], [4.976, 3.59, 5.465], [1.847, 2.175, 7.81], [2.095, 8.552, 7.007], [9.295, 7.421, 9.581], [2.185, 10.494, 10.817], [7.792, 0.621, 10.371], [9.296, 1.217, 6.348], [2.672, 0.947, 18.924], [3.36, 3.79, 9.221], [4.357, 10.012, 9.106], [9.771, 6.56, 8.332], [8.395, 6.298, 10.458], [6.4, 3.652, 8.298], [5.002, 7.804, 6.255], [8.697, 2.614, 5.771], [10.411, 7.806, 10.692], [8.28, 0.032, 5.798], [8.019, 0.745, 13.18], [8.13, 8.629, 12.004], [9.492, 6.682, 12.809], [8.952, 0.029, 9.314], [7.104, 0.726, 11.856], [0.138, 9.522, 12.484], [6.719, 10.214, 6.202], [3.318, 1.574, 5.944], [5.481, 2.404, 7.727], [9.096, 9.587, 14.873], [8.334, 0.513, 14.765], [8.514, 4.124, 6.329], [10.294, 0.236, 10.144], [6.064, 8.851, 5.578], [4.5, 4.456, 10.132], [5.556, 7.438, 12.242], [1.253, 4.799, 8.039], [4.094, 7.004, 11.566], [6.308, 2.4, 21.711], [8.895, 9.582, 19.447], [7.773, 2.397, 23.104], [10.004, 5.198, 17.684], [7.889, 3.975, 19.735], [1.055, 5.9, 21.714], [1.055, 9.404, 21.711], [1.058, 2.403, 21.721], [9.031, 9.413, 21.513], [3.819, 7.654, 23.47], [7.817, 0.9, 19.301], [2.021, 6.87, 15.272], [5.448, 2.408, 17.971], [6.625, 4.145, 23.533], [3.782, 9.414, 21.514], [1.042, 0.296, 17.921], [7.183, 0.28, 15.945], [3.817, 4.152, 23.48], [5.195, 7.648, 22.004], [7.778, 5.897, 23.102], [1.642, 9.582, 16.27], [1.38, 7.652, 23.523], [9.033, 2.401, 21.522], [5.189, 0.65, 22.003], [2.758, 5.022, 14.147], [4.807, 9.968, 17.693], [2.668, 3.946, 18.994], [10.439, 0.653, 22.006], [5.039, 0.638, 19.939], [8.543, 8.608, 16.48], [3.788, 9.513, 19.286], [6.63, 7.648, 23.529], [1.169, 4.205, 17.607], [6.404, 0.531, 17.825], [7.778, 9.402, 23.1], [3.987, 2.388, 19.393], [10.362, 0.599, 19.821], [4.642, 6.018, 14.848], [2.527, 5.9, 23.1], [6.305, 9.399, 21.714], [2.526, 2.401, 23.108], [9.065, 4.152, 23.477], [6.803, 4.7, 16.216], [1.373, 0.65, 23.532], [1.585, 4.036, 12.843], [2.036, 4.244, 15.859], [9.378, 4.61, 15.096], [3.163, 6.344, 12.661], [9.064, 0.649, 23.478], [9.761, 7.7, 19.79], [5.048, 4.246, 19.878], [6.557, 4.278, 18.292], [6.622, 0.65, 23.529], [7.428, 9.096, 18.152], [3.815, 0.653, 23.476], [1.377, 4.154, 23.535], [10.442, 7.653, 22.001], [9.241, 2.474, 19.296], [3.653, 5.823, 19.338], [10.441, 4.149, 22.009], [6.86, 7.587, 15.852], [9.032, 5.903, 21.517], [9.069, 7.654, 23.47], [3.785, 5.898, 21.517], [2.526, 9.405, 23.098], [3.782, 2.405, 21.522], [5.19, 4.146, 22.008], [1.973, 8.942, 18.581], [6.306, 5.896, 21.718], [9.098, 5.776, 19.35], [4.505, 7.632, 19.775], [8.128, 2.928, 17.465], [10.36, 7.606, 16.705], [7.196, 4.985, 12.429], [8.188, 3.536, 15.648], [0.372, 2.285, 17.813], [2.104, 6.355, 18.039], [5.902, 3.663, 12.871], [10.408, 4.092, 19.927], [9.092, 1.878, 15.229], [5.348, 6.663, 16.292], [7.061, 3.075, 14.223], [9.75, 9.911, 17.63], [6.226, 2.115, 11.958], [4.067, 7.779, 16.705], [4.566, 3.724, 14.059], [7.4, 6.124, 18.432], [1.648, 7.8, 16.738]]}, "structure_after_r2SCAN": {"cell_angstrom": [10.5, 10.5, 29.0], "elements": "O O O O Si O Si O O O O O Si O O Si Si Si O Si Si O O O Si O Si O O Si O O O Si O O O O O Si Si O O Si O O O O O Si Si O O O O O O Si Si O Si O O O Si Si O O Si O O Si O Hf Hf O O O O O O O O O O O O Hf O O Hf Hf O O O Hf Hf O O Hf O Hf Hf O Hf Hf Hf Hf O O Hf O Hf O O O O O O O O O O Hf O O O O Hf Hf Hf Hf O O O O Hf O Hf O O Hf O O O O W O O W O O W O O O O O O W", "tags": "0100111100100001010001101111000100100000111011001000101111110001101011012121122222111221122212221112111211211122221211112111212221121222222121111111111111111111", "positions_angstrom": [[7.958, 3.794, 7.826], [6.429, 8.488, 10.037], [5.118, 6.359, 5.526], [9.864, 5.05, 6.275], [3.002, 9.415, 9.852], [0.911, 3.2, 10.1], [0.669, 3.261, 11.712], [6.121, 10.099, 12.042], [9.252, 0.925, 7.977], [0.346, 1.408, 5.844], [4.51, 6.034, 10.249], [6.62, 9.999, 7.84], [1.799, 3.466, 8.788], [5.679, 4.941, 7.614], [5.818, 0.955, 5.667], [9.804, 8.198, 12.095], [1.825, 1.175, 6.522], [6.608, 8.603, 11.63], [1.164, 7.209, 6.732], [4.845, 2.131, 6.217], [5.746, 4.946, 5.982], [6.004, 3.81, 9.841], [4.622, 4.11, 11.893], [1.703, 10.051, 6.527], [0.742, 0.211, 11.437], [5.748, 5.333, 17.453], [8.862, 5.532, 11.881], [9.816, 4.205, 11.831], [5.318, 7.782, 7.855], [0.31, 5.913, 7.306], [3.46, 8.271, 6.181], [0.55, 1.67, 12.134], [8.858, 8.914, 9.006], [5.643, 9.071, 8.789], [3.481, 8.276, 10.869], [2.117, 8.838, 8.606], [7.311, 4.863, 5.517], [4.976, 3.59, 5.465], [1.847, 2.175, 7.81], [2.095, 8.552, 7.007], [9.336, 7.439, 9.575], [2.238, 10.481, 10.815], [7.852, 0.628, 10.308], [9.296, 1.217, 6.348], [3.557, 0.706, 18.641], [3.317, 3.788, 9.408], [4.357, 10.012, 9.106], [9.771, 6.56, 8.332], [8.491, 6.31, 10.467], [6.4, 3.652, 8.298], [5.002, 7.804, 6.255], [8.697, 2.614, 5.771], [10.484, 7.833, 10.648], [8.28, 0.032, 5.798], [8.273, 0.628, 13.036], [8.208, 8.612, 11.96], [9.629, 6.712, 12.806], [9.003, 0.018, 9.297], [7.24, 0.742, 11.807], [0.224, 9.509, 12.47], [6.719, 10.214, 6.202], [3.318, 1.574, 5.944], [5.481, 2.404, 7.727], [9.371, 9.417, 14.794], [8.702, 0.382, 14.581], [8.514, 4.124, 6.329], [10.356, 0.186, 10.114], [6.064, 8.851, 5.578], [4.54, 4.426, 10.268], [5.624, 7.494, 12.247], [1.253, 4.799, 8.039], [4.206, 7.004, 11.535], [7.234, 2.162, 21.453], [9.803, 9.364, 19.167], [8.699, 2.16, 22.845], [10.882, 4.991, 17.44], [8.797, 3.753, 19.508], [1.981, 5.663, 21.456], [1.982, 9.167, 21.452], [1.984, 2.166, 21.462], [9.957, 9.176, 21.255], [4.745, 7.416, 23.212], [8.718, 0.665, 19.02], [2.838, 6.531, 15.077], [6.292, 2.219, 17.776], [7.551, 3.908, 23.275], [4.708, 9.177, 21.256], [1.931, 0.024, 17.614], [7.578, 0.534, 15.734], [4.744, 3.914, 23.222], [6.121, 7.411, 21.746], [8.704, 5.66, 22.844], [2.547, 9.309, 15.984], [2.306, 7.415, 23.265], [9.96, 2.164, 21.263], [6.115, 0.413, 21.745], [3.236, 4.656, 13.774], [5.666, 9.571, 17.475], [3.57, 3.719, 18.72], [11.365, 0.416, 21.747], [5.939, 0.395, 19.657], [9.37, 8.176, 16.287], [4.628, 9.266, 19.059], [7.557, 7.411, 23.271], [2.0, 3.944, 17.389], [7.148, 0.308, 17.678], [8.704, 9.164, 22.842], [4.828, 2.173, 19.151], [11.263, 0.342, 19.556], [5.598, 5.377, 14.344], [3.454, 5.663, 22.842], [7.231, 9.162, 21.456], [3.452, 2.164, 22.85], [9.991, 3.915, 23.219], [7.572, 4.515, 16.039], [2.3, 0.413, 23.274], [1.836, 3.87, 12.639], [2.646, 3.981, 15.578], [10.096, 4.373, 14.853], [3.3, 6.301, 12.621], [9.991, 0.412, 23.22], [10.658, 7.475, 19.525], [5.941, 4.038, 19.634], [7.432, 4.094, 18.097], [7.548, 0.413, 23.271], [8.318, 8.891, 17.816], [4.742, 0.416, 23.218], [2.303, 3.917, 23.276], [11.369, 7.416, 21.743], [10.124, 2.233, 19.043], [4.547, 5.606, 19.065], [11.368, 3.912, 21.751], [7.72, 7.181, 15.522], [9.958, 5.666, 21.259], [9.996, 7.417, 23.212], [4.711, 5.661, 21.259], [3.452, 9.168, 22.84], [4.708, 2.168, 21.264], [6.116, 3.909, 21.75], [2.835, 8.695, 18.32], [7.232, 5.659, 21.46], [10.013, 5.547, 19.112], [5.384, 7.396, 19.521], [9.009, 2.786, 17.223], [11.235, 7.328, 16.429], [7.399, 4.995, 12.401], [8.926, 3.286, 15.409], [1.209, 2.018, 17.559], [3.006, 6.127, 17.794], [6.184, 3.616, 13.024], [11.335, 3.837, 19.659], [9.712, 1.659, 14.86], [6.228, 6.203, 15.815], [7.572, 3.025, 14.096], [10.668, 9.59, 17.358], [6.491, 2.185, 11.925], [4.985, 7.378, 16.114], [4.846, 3.12, 14.081], [8.33, 5.934, 18.212], [2.517, 7.524, 16.476]]}, "run_times": ["melt and quench of 2 cells with the learned potential PET-MAD, 64 runs (160 atoms): 2,167 to 4,503 s each on 4 vCPUs (AMD EPYC, Intel Xeon).", "r²SCAN relaxation, 128 runs (160 atoms): 120 to 863 s each on 16 vCPUs (AMD EPYC, Intel Xeon).", "HSE06 single point, 4 runs (160 atoms): 440 to 1,287 s each on 16 vCPUs (AMD EPYC, Intel Xeon)."]}